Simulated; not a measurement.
{"title": "A matched pair for the selective deposition of HfO₂: Hf(NMe₂)₄, with butanal as the inhibitor, on W(110) and on TiO₂", "precursor": "Hf(NMe₂)₄ [tetrakis(dimethylamido)hafnium]", "inhibitor": "butanal", "co-reactant": "H₂O [water]", "series": ["Selective deposition: Hf(NMe₂)₄ [tetrakis(dimethylamido)hafnium], after each inhibitor, on two surfaces. The first is bare W(110), and the second is amorphous TiO₂ with 4.1 OH per nm²", "Selective deposition: Hf(NMe₂)₄ [tetrakis(dimethylamido)hafnium], after butanal, on two surfaces. The first is bare W(110), and the second is each member in turn"], "method": "Plane-wave PAW DFT, on periodic slabs. Learned potentials quenched any glass and proposed the poses and paths, and r²SCAN+rVV10 refined the lowest, so it gives the structures, bond lengths and charges. The other functionals' energies are single points on those structures, with hybrids only where the slab has a gap. A lower pose or path may exist, and only a few sorts of first reaction were searched. On a layer those were up to three sorts at what is left of the surface, and one attack on the inhibitor.", "known_errors": "Such calculations failed our test of whether they predict a measured selectivity. A kinetic rule, which we fixed beforehand, turned their energies into a call of growth on one surface, on the other, or with no selectivity. It was right for 22 of 50 published cases (44%), where always saying “no selectivity” is right for 25. Of the 25 selective cases it got 6 and had 3 backwards, and it called 9 of the other 25 selective. Where all the functionals agreed it was right for 19 of 38. On 24 further cases it got 11, as does that same guess. This tests the slabs, the energies and that rule together, and says nothing of any one energy's accuracy. The simpler comparisons of rates that are given here weren't tested themselves, and neither they nor the methods' agreement should be read as a forecast of whether or where a film grows. Each surface is one small, ideal patch, which is taken to stay as it is. A rate is that of the most reactive site that was found, however scarce, so a face with few such sites can seem as reactive as one with many. Steps, grain boundaries, dirt, later reactions, the precursor's decomposition in the gas and the growth of nuclei are left out, so a ratio of first steps' rates isn't a film's selectivity. This method's transition states missed our check against measurements: r²SCAN+rVV10 put 18 of 19, mostly of small molecules on silicon and metals, lower against the gas than experiments do, and was off by 0.38 eV on average (76% of their mean size, or 3.7 decades in a rate at 250 °C), and rev-vdW-DF2 by 0.30 eV (59%). A second check judged r²SCAN+rVV10's mean errors by pass marks that we fixed beforehand. Its measurements are mostly of small molecules, and its desorptions mostly of weakly bound ones, near 200 K. The 55 free-energy barriers to desorption from metals were 22% off, mostly too high, which passes, but is no better than guessing one value for all (rev-vdW-DF2 was 30% off, mostly too low, and misses). Without Au and Ag r²SCAN+rVV10's error is 32%, which would miss. The 31 on bare oxides and graphite were 18% off, which passes (rev-vdW-DF2 was 29% off, and misses). The 20 prefactors of desorption were 1.5 decades off, mostly too high, which only just passes, but is no better than guessing one value for all. The 16 free-energy barriers to a first reaction on metals were 26% off, mostly too low, which misses (rev-vdW-DF2 was 26% off, mostly too low, and misses). The 14 free-energy barriers to a layer's decomposition on metals were 51% off, mostly too high, which misses, and is no better than guessing one value for all (rev-vdW-DF2 was 50% off, and misses). The worst was four times too high, in a perfect layer that left its fragments no free site, and 3 more layers gave no value. The 10 chances that a precursor reacts at a collision were 4.2 decades off, too high in 8, which misses, and is no better than guessing one value for all (rev-vdW-DF2 was 4.0 decades off, too high in 8, and misses). About half of those references are our estimates from the dose that saturates a face, whereas the calculation is for its best site. The 12 chances that H₂ or CH₄ reacts at a collision with a metal were 1.6 decades off, too high in 12, which passes (rev-vdW-DF2 was 1.0 decades off, too high in 10, and passes). The 43 full layers' densities were 27% off, which misses. On metals the outcome was right for 42 of 43 molecules that react on heating, and 18 of 27 that leave whole, which misses. Another 5 of its slowest cases hadn't ended. No rate was checked for a precursor of Mo, Ru or Hf, on a native oxide, or for any precursor on a layer.", "definitions": "Energies are electronic ones, in eV, with no zero-point term. A binding energy, a top and a reaction energy count from the surface and the molecule apart, and are negative where they lie lower. A reaction's top is its highest saddle, or what stands in for one, and its products may lie higher still. Its barrier is that top above the whole molecule's bound state, as it's given. No barrier was searched between that state and the gas or a path's start, so the desorption barrier is taken as the binding's size. A reaction's values are those of the site where its path was followed, and its product may lie lower at another. A table of the fastest reaction's rates takes each method's own fastest at each temperature. But on a layer each reaction's way in from the gas was followed too, and gives the top where it's the harder step. A layer's loss counts from the intact layer, with any co-reactant apart. It's that of one of the better-held molecules, so a weaker one may go sooner, and the last ones later. A method that has no value for it is given r²SCAN+rVV10's in the fates. Those and the uptakes are a freshly dosed layer's, before any co-reactant. A star marks what is bound to the surface, and ·H a molecule or ligand that has taken up a hydrogen.", "rates": {"about": "Rates are by transition-state theory, from each named method's energies on r²SCAN+rVV10's structures, with a value for each temperature. The spread is the range of the methods' logarithms. rev-vdW-DF2 and optB88-vdW are close kin, so their agreement shows little. Gases are ideal, with their translation, rigid rotation, symmetry number and spin. Calculated vibrations are r²SCAN+rVV10's harmonic ones, of the whole molecule and of the surface's light atoms that it engages. A small imaginary one counts as real, and any under 50 cm⁻¹ is raised to that. Estimated vibrations come from a rule of ours, which turns a gas's rigid motions into soft vibrations and is fitted to calculated ones, so their prefactors are only typical ones. On 919 calculated states, most of them outside that fit, it misses the free energy's thermal part by 12% on average (about 13-fold in a rate at 280 °C), and by far more with bulky ligands, so it's shifted to match a like calculated state where there is one. For a bulky precursor that is bonded or reacting on an insulator's layer, that shift instead comes from fits of ours to how tightly its structure is held, made on about 4,000 calculated states. With each face left out in turn, they miss those states' thermal part by 5% on average (about threefold in a rate at 250 °C). They're less sure in the most crowded states, and at a top that is no saddle. On a conductor's layer the same fits are used, and are less sure, since they were made on insulators. They're corrected there by half of their mean miss on the clean face, for that precursor or else for others. Every site is taken to cover 0.2 nm², to match the calculated one, to ignore its neighbours and to trap each molecule that strikes it while it's empty. Desorption follows from that by detailed balance. “At once” marks a constant over kT/h, about 10¹³ s⁻¹, where this theory fails and no spread is given. A reaction's rate is how fast an unreacted site is converted for good, if that were its only reaction. A product can fall back until its by-product leaves, or until a further step uses it up, which is assumed to take a second. Only the time that a site spends unreacted is counted, so a rate can exceed that step's. A layer's group that leaves as a molecule counts as lost only once it's in the gas. An H atom that splits off an arriving molecule on a metal is assumed not to return. The rate includes the wait for a molecule, so it can't exceed the collisions, and methods that all reach that limit may still differ on the barrier. Tunnelling, other conformers and a weakly bound molecule's free gliding are left out, so the spread isn't the whole error. These are single steps on an ideal face, and not rates of growth.", "celsius": [150, 250, 350], "pressures_Pa": {"precursor": 10, "inhibitor": 100, "co-reactant": 100}}, "surfaces": {"W(110)": {"is": "bare W(110)", "work_function_eV": {"r²SCAN+rVV10": 4.99}}, "TiO₂": {"is": "amorphous TiO₂ with 4.1 OH per nm²", "note": "This is one patch of 1.5 nm² of one glass, whose sites differ from each other and from other patches'. It has a hollow about 5 Å deep. In r²SCAN+rVV10 its three water molecules gain 1.35, 1.05 and 0.44 eV in turn, so the last is too weakly bound to stay even in moist air, and the second would probably desorb in a hot, dry reactor.", "slab's_band_edges_from_the_vacuum_eV": {"r²SCAN+rVV10": {"highest_filled": -7.82, "lowest_empty": -4.6}, "HSE06-D3(BJ)": {"highest_filled": -8.55, "lowest_empty": -4.15}}}}, "precursor_on_the_clean_surfaces": {"W(110)": {"cell": "1.13 nm², 64 atoms before the gas, 3×3 k-points and 510 eV", "whole_molecule": {"held_by": "3 bonds between its Hf and the face's W and 3 bonds between its N and the face's W", "shortest_distances_Å": {"its Hf to the face's W": 2.97, "its N to the face's W": 2.3}, "its_most_stretched_bond": "Hf–N, by 7%", "bader_charge_of_the_bound_molecule_e": -0.37, "binding_energy_eV": {"r²SCAN+rVV10": -4.02, "rev-vdW-DF2": -3.41, "optB88-vdW": -3.36, "spread": "0.66 eV (16%)"}, "vibrations": "calculated", "desorption": {"log10_prefactor_per_second_at_250_C": 23.8, "log10_rate_constant_per_second": {"r²SCAN+rVV10": [-23.7, -14.6, -8.5], "rev-vdW-DF2": [-16.6, -8.8, -3.6], "optB88-vdW": [-15.9, -8.3, -3.2], "spread": [7.8, 6.3, 5.3]}}}, "fastest_reaction_by_r²SCAN+rVV10_at_250_C": {"equation": "Hf(NMe₂)₄ → C₈H₂₃HfN₄* + H*, by C–H scission", "sort": "scission of one of its C–H bonds", "lengths_at_its_top_Å": {"C–H, parting": 1.48}, "bader_charge_of_the_gas's_atoms_at_its_end_e": -1.24, "barrier_eV": {"r²SCAN+rVV10": 0.4, "rev-vdW-DF2": 0.37, "optB88-vdW": 0.44, "spread": "0.07 eV (18%)"}, "vibrations": "calculated", "log10_prefactor_per_second_at_250_C": 13.2}, "log10_rate_of_the_fastest_reaction_per_site_per_second": {"r²SCAN+rVV10": [4.1, 4.1, 4.0], "rev-vdW-DF2": [4.1, 4.1, 4.0], "optB88-vdW": [4.1, 4.1, 4.0], "spread": [0.0, 0.0, 0.0]}, "other_reactions": [{"equation": "Hf(NMe₂)₄ → Hf(NMe₂)₃* + NMe₂*", "doubts": ["Some of these results are doubtful; see the notes after them."], "notes_on_the_results": {"doubts": ["At 250 °C its product mostly falls back.", "One of its bonds parts where no saddle was located, so its saddle is that of another stage."]}}]}, "TiO₂": {"whole_molecule": {"held_by": "2 bonds between its Hf and the face's O and 2 bonds between its N and the face's Ti", "shortest_distances_Å": {"its Hf to the face's O": 2.23, "its N to the face's Ti": 2.18}, "its_most_stretched_bond": "Hf–N, by 9%", "bader_charge_of_the_bound_molecule_e": 0.35, "binding_energy_eV": {"r²SCAN+rVV10": -2.51, "rev-vdW-DF2": -2.01, "optB88-vdW": -2.36, "HSE06-D3(BJ)": -2.49, "spread": "0.50 eV (20%)"}, "vibrations": "calculated", "desorption": {"log10_prefactor_per_second_at_250_C": 24.6, "log10_rate_constant_per_second": {"r²SCAN+rVV10": [-3.0, 2.3, 5.8], "rev-vdW-DF2": [2.9, 7.0, 9.8], "optB88-vdW": [-1.3, 3.6, 7.0], "HSE06-D3(BJ)": [-2.9, 2.4, 5.9], "spread": [5.9, 4.7, 4.0]}}}, "fastest_reaction_by_r²SCAN+rVV10_at_250_C": {"equation": "O–H* + Hf(NMe₂)₄ → O–Hf(NMe₂)₃* + HNMe₂", "sort": "exchange of its NMe₂ with the face's O–H", "lengths_at_its_top_Å": {"O–H, parting": 1.0, "H–N, forming": 1.8, "Hf–O, forming": 2.43}, "barrier_eV": {"r²SCAN+rVV10": 0.32, "rev-vdW-DF2": 0.24, "optB88-vdW": 0.19, "HSE06-D3(BJ)": 0.17, "spread": "0.15 eV (47%)"}, "reaction_energy_with_the_by_product_in_the_gas_eV": {"r²SCAN+rVV10": -1.97, "rev-vdW-DF2": -1.65, "optB88-vdW": -1.91, "HSE06-D3(BJ)": -2.11, "spread": "0.46 eV (23%)"}, "desorption_barrier_of_the_by_product_eV": {"r²SCAN+rVV10": 1.4, "rev-vdW-DF2": 1.25, "optB88-vdW": 1.41, "HSE06-D3(BJ)": 1.38, "spread": "0.16 eV (11%)"}, "vibrations": "calculated", "log10_prefactor_per_second_at_250_C": 14.7}, "log10_rate_of_the_fastest_reaction_per_site_per_second": {"r²SCAN+rVV10": [4.1, 4.1, 4.0], "rev-vdW-DF2": [4.1, 4.1, 4.0], "optB88-vdW": [4.1, 4.1, 4.0], "HSE06-D3(BJ)": [4.1, 4.1, 4.0], "spread": [0.0, 0.0, 0.0]}, "other_reactions": [{"equation": "Hf(NMe₂)₄ → Hf(NMe₂)₃* + NMe₂*", "notes_on_the_results": {"doubts": ["At 250 °C its product mostly falls back."]}}]}}, "inhibitor_on_the_clean_surfaces": {"W(110)": {"cell": "1.13 nm², 64 atoms before the gas, 3×3 k-points and 540 eV", "whole_molecule": {"held_by": "2 bonds between its O and the face's W and 4 bonds between its C and the face's W", "shortest_distances_Å": {"its O to the face's W": 2.07, "its C to the face's W": 2.24}, "its_most_stretched_bond": "C–O, by 20%", "bader_charge_of_the_bound_molecule_e": -1.05, "binding_energy_eV": {"r²SCAN+rVV10": -2.76, "rev-vdW-DF2": -2.35, "optB88-vdW": -2.26, "spread": "0.50 eV (18%)"}, "vibrations": "calculated", "desorption": {"log10_prefactor_per_second_at_250_C": 18.8, "log10_rate_constant_per_second": {"r²SCAN+rVV10": [-13.9, -7.7, -3.4], "rev-vdW-DF2": [-9.1, -3.8, -0.2], "optB88-vdW": [-8.0, -2.9, 0.6], "spread": [5.9, 4.8, 4.0]}}}, "fastest_reaction_by_r²SCAN+rVV10_at_250_C": {"equation": "butanal → C₄H₇O* + H*, by C–H scission", "doubts": ["Some of these results are doubtful; see the notes after them."], "sort": "scission of one of its C–H bonds", "lengths_at_its_top_Å": {"C–H, parting": 1.56}, "bader_charge_of_the_gas's_atoms_at_its_end_e": -1.64, "barrier_eV": {"r²SCAN+rVV10": 0.34, "rev-vdW-DF2": 0.33, "optB88-vdW": 0.36, "spread": "0.03 eV (9%)"}, "top_eV": {"r²SCAN+rVV10": -2.42, "rev-vdW-DF2": -2.02, "optB88-vdW": -1.9, "spread": "0.52 eV (21%)"}, "vibrations": "calculated", "log10_prefactor_per_second_at_250_C": 13.2, "notes_on_the_results": {"doubts": ["By r²SCAN+rVV10 at 250 °C its H could return within a second, so its rate holds only if that H is carried off.", "Its reaction energy is that of a lower form of the product, to which no way was calculated."]}}, "log10_rate_of_the_fastest_reaction_per_site_per_second": {"r²SCAN+rVV10": [5.5, 5.4, 5.4], "rev-vdW-DF2": [5.5, 5.4, 5.4], "optB88-vdW": [5.5, 5.4, 5.4], "spread": [0.0, 0.0, 0.0]}}}, "inhibitor_layers": {"W(110)": {"form": "a layer of C₄H₇O from butanal, held by O–W and C–W bonds (butanal → C₄H₇O* + ½ H₂)", "height_Å": 5.2, "bonds_to_the_face": {"C–W": {"mean_Å": 2.38}, "O–W": {"for_each_molecule": 1.5, "mean_Å": 2.09}}, "share_of_the_face_hidden_from_above": 0.92, "widest_opening_from_above_Å": 1.2, "widest_opening_with_one_missing_Å": 2.7, "energy_of_adding_the_first_eV": {"r²SCAN+rVV10": -2.32, "rev-vdW-DF2": -2.05, "optB88-vdW": -1.98, "spread": "0.34 eV (15%)"}, "loss_by_H₂O": {"equation": "C₄H₇O* + H₂O → butanal + OH*", "doubts": ["Some of these results are doubtful; see the notes after them."], "top_eV": {"r²SCAN+rVV10": 0.64, "rev-vdW-DF2": 0.76, "optB88-vdW": 0.74, "spread": "0.12 eV (19%)"}, "reaction_energy_with_the_by_product_in_the_gas_eV": {"r²SCAN+rVV10": 1.0, "rev-vdW-DF2": 0.95, "optB88-vdW": 0.92, "spread": "0.08 eV (8%)"}, "vibrations": "calculated", "log10_rate_per_molecule_per_second": {"r²SCAN+rVV10": [-6.5, -5.0], "rev-vdW-DF2": [-7.9, -6.1, -4.9], "optB88-vdW": [-7.7, -4.8]}, "notes_on_the_results": {"doubts": ["A stretch of its way has no located saddle, and a higher one may lie there.", "The layer is crowded, in that its weakest molecule gains 0.4 eV less than a lone one in r²SCAN+rVV10. Any one molecule's loss can relieve that, so a fast loss may only thin the layer."]}}}, "TiO₂": {"no_layer": "No layer was built, since by r²SCAN+rVV10 the whole molecule leaves within a second even at 100 °C, and no reaction that was found would leave a lasting product within an hour at 1 kPa and up to 400 °C."}}, "precursor_on_a_full_layer": {"W(110)": {"cell": "1.48 nm², with 156 atoms in the slab and its layer, 2×2 k-points and a cutoff of 540 eV", "whole_molecule": {"held_by": "no bond or hydrogen bond, going by distances", "shortest_distances_Å": {"its H to an inhibitor's O": 2.33}, "height_of_its_Hf_above_the_undisturbed_layer's_highest_heavy_atom_Å": 2.5, "bader_charge_of_the_bound_molecule_e": 0.03, "binding_energy_eV": {"r²SCAN+rVV10": -0.71, "rev-vdW-DF2": -0.57, "optB88-vdW": -0.91, "spread": "0.34 eV (48%)"}, "vibrations": "estimated", "desorption": {"log10_rate_constant_per_second": {"r²SCAN+rVV10": [11.9, "at once", "at once"], "rev-vdW-DF2": ["at once", "at once", "at once"], "optB88-vdW": [9.6, 11.4, 12.7]}}}, "fastest_reaction_by_r²SCAN+rVV10_at_250_C": {"equation": "Hf(NMe₂)₄ → C₈H₂₃HfN₄* + H*, by C–H scission", "doubts": ["Some of these results are doubtful; see the notes after them."], "sort": "scission of one of its C–H bonds", "lengths_at_its_top_Å": {"C–H, parting": 1.7}, "barrier_eV": {"r²SCAN+rVV10": 1.41, "rev-vdW-DF2": 1.43, "optB88-vdW": 1.46, "spread": "0.05 eV (4%)"}, "top_eV": {"r²SCAN+rVV10": 0.7, "rev-vdW-DF2": 0.86, "optB88-vdW": 0.55, "spread": "0.31 eV (44%)"}, "reaction_energy_eV": {"r²SCAN+rVV10": -0.09, "rev-vdW-DF2": 0.08, "optB88-vdW": -0.21, "spread": "0.29 eV"}, "vibrations": "estimated", "log10_prefactor_per_second_at_250_C": 10.6, "notes_on_the_results": {"doubts": ["By r²SCAN+rVV10 at 250 °C its H could return within a second, so its rate holds only if that H is carried off.", "Its saddle wasn't followed down to the reactants and the products.", "Its product has a HfC₈H₂₃N₄ with no bond to the face or the layer. Whether that would stay wasn't calculated."]}}, "log10_rate_of_the_fastest_reaction_per_site_per_second": {"r²SCAN+rVV10": [-11.7, -10.4, -9.5], "rev-vdW-DF2": [-13.6, -11.9, -10.8], "optB88-vdW": [-10.0, -9.0, -8.3], "spread": [3.6, 2.9, 2.5]}, "other_reactions": [{"equation": "Hf(NMe₂)₄ → Hf(NMe₂)₃* + NMe₂*", "doubts": ["Its way in between the inhibitors wasn't followed all the way from the gas, and may have a higher point.", "Some of these results are doubtful; see the notes after them."], "r²SCAN+rVV10": {"top_eV": 2.38, "reaction_energy_eV": 0.44}, "notes_on_the_results": {"doubts": ["The search moved inhibitors by up to 3.6 Å across the face, and the energies include that. No barrier to those moves was calculated, so the layer may block more than this shows."]}}]}}, "precursor_on_a_layer_with_one_molecule_missing": {"W(110)": {"cell": "1.48 nm², with 144 atoms in the slab and its layer, 2×2 k-points and a cutoff of 540 eV", "whole_molecule": {"held_by": "no bond or hydrogen bond, going by distances", "shortest_distances_Å": {"its H to the face's W": 2.32}, "height_of_its_Hf_above_the_undisturbed_layer's_highest_heavy_atom_Å": 1.0, "bader_charge_of_the_bound_molecule_e": 0.08, "binding_energy_eV": {"r²SCAN+rVV10": -1.18, "rev-vdW-DF2": -0.93, "optB88-vdW": -1.3, "spread": "0.37 eV (31%)"}, "vibrations": "estimated", "desorption": {"log10_prefactor_per_second_at_250_C": 19.1, "log10_rate_constant_per_second": {"r²SCAN+rVV10": [6.4, 8.8, 10.5], "rev-vdW-DF2": [9.3, 11.2, 12.4], "optB88-vdW": [5.0, 7.7, 9.5], "spread": [4.3, 3.5, 2.9]}}}, "fastest_reaction_by_r²SCAN+rVV10_at_250_C": {"equation": "Hf(NMe₂)₄ → C₈H₂₃HfN₄* + H*, by C–H scission", "doubts": ["Some of these results are doubtful; see the notes after them."], "sort": "scission of one of its C–H bonds", "lengths_at_its_top_Å": {"C–H, parting": 1.58}, "barrier_eV": {"r²SCAN+rVV10": 0.73, "rev-vdW-DF2": 0.74, "optB88-vdW": 0.92, "spread": "0.19 eV (26%)"}, "top_eV": {"r²SCAN+rVV10": -0.45, "rev-vdW-DF2": -0.2, "optB88-vdW": -0.38, "spread": "0.25 eV (56%)"}, "vibrations": "estimated", "log10_prefactor_per_second_at_250_C": 11.3, "notes_on_the_results": {"doubts": ["By r²SCAN+rVV10 at 250 °C its H could return within a second, so its rate holds only if that H is carried off."]}}, "log10_rate_of_the_fastest_reaction_per_site_per_second": {"r²SCAN+rVV10": [2.7, 1.4, 0.6], "rev-vdW-DF2": [-0.3, -1.1, -1.5], "optB88-vdW": [1.8, 0.7, 0.0], "spread": [3.0, 2.5, 2.1]}, "other_reactions": [{"equation": "Hf(NMe₂)₄ → Hf(NMe₂)₃* + NMe₂*", "r²SCAN+rVV10": {"top_eV": -0.85}, "notes_on_the_results": {"doubts": ["At 250 °C its product mostly falls back."]}}, {"equation": "[C₄H₇O]* + Hf(NMe₂)₄ → NMe₂* + [C₄H₇O]Hf(NMe₂)₃*, where the inhibitor's group is in square brackets"}]}}, "comparison": {"about": "These are calculated steps on ideal slabs, and no forecast of whether or where a film grows, even where the methods agree. A rule that we built on such steps called 22 of 50 published cases of selective deposition rightly (44%), where always saying “no selectivity” gets 25. What follows comes from the same states as the rates above. The precursor's uptake is how often an empty site gains it for at least a second. Where the bound molecule stays that long, every collision is assumed to count, less any that a calculated saddle before that state turns back. Otherwise it's the collisions times the chance of its likeliest reaction that leaves its central atom there. It has a range where a product can fall back or carry that atom off, or where the whole molecule, if it ignored its neighbours, would fill most sites but leaves within a second, as the further step that uses that state up takes a second or no time. Where r²SCAN+rVV10 has a by-product leave within that second, its calculated exit is the further step, and gives no range. By our own criterion the inhibitor stays where a lone molecule takes the layer's form within 100 s at 100 Pa, and then can't return to the gas within a second. A form that loses an H to a metal, or an acidic one to a bare metallic nitride's N or a metal's adsorbed O (whose hop to the metal is assumed), stays instead unless it's over 0.2 eV uphill in free energy, with that H adsorbed or gone as H₂ at 0.1 Pa, and always where we lack the H's energy. The layer is then taken to be complete, unless heat removes one of its molecules, or takes one over the top of a scission on a metal (other than a β hydrogen's), within a second, which may only thin it, and the precursor then has no rate. Nor has it where a form that wouldn't last crosses such a top, or loses one of two fragments other than H, sooner than it returns to the gas. Otherwise, where no form stays the surface is taken to be clean, though a few molecules may still break there, and where only another form does, whose layer wasn't calculated, the precursor has no rate. A layer is full by our own cut-off on what a further molecule gains, and a missing molecule's site is as it was before the inhibitor came. Further bonds, cross-links and reactions of a molecule's leftover ligands are left out, and only a few sorts of loss were searched. A form that has given off a by-product is assumed not to return, though on a hydroxylated oxide it might, by taking a neighbouring OH's proton.", "the_inhibitor's_fate": {"W(110)": {"note": "These leave out its decomposition, which has no calculated rate.", "r²SCAN+rVV10": ["stays unless it decomposes", "stays unless it decomposes", "stays unless it decomposes"], "rev-vdW-DF2": ["stays unless it decomposes", "stays unless it decomposes", "stays unless it decomposes"], "optB88-vdW": ["stays unless it decomposes", "stays unless it decomposes", "stays unless it decomposes"]}, "TiO₂": {"r²SCAN+rVV10": ["doesn't stay", "doesn't stay", "doesn't stay"], "rev-vdW-DF2": ["doesn't stay", "doesn't stay", "doesn't stay"], "optB88-vdW": ["doesn't stay", "doesn't stay", "doesn't stay"], "HSE06-D3(BJ)": ["doesn't stay", "doesn't stay", "doesn't stay"], "ωB97M-V": ["doesn't stay", "doesn't stay", "doesn't stay"]}}, "log10_of_the_precursor's_uptake_on_W(110)_over_that_on_TiO₂": {"without the inhibitor": {"r²SCAN+rVV10": [0.0, 0.0, 0.0], "rev-vdW-DF2": [0.0, 0.0, 0.0], "optB88-vdW": [0.0, 0.0, 0.0], "spread": [0.0, 0.0, 0.0]}}, "at_250_C": {"the inhibitor": "By r²SCAN+rVV10, on W(110) the inhibitor stays unless it decomposes, and on TiO₂ it doesn't stay. On W(110) no rate is given for the layer's loss by heat. On TiO₂ the inhibitor might stay by a reaction that was only partly calculated.", "without the inhibitor": "By r²SCAN+rVV10, on W(110) the precursor binds by 4.0 eV and stays, and is assumed to be taken up at every collision, which is an upper limit, as any barrier on its way in is left out. On TiO₂ the precursor is taken up by reacting (O–H* + Hf(NMe₂)₄ → O–Hf(NMe₂)₃* + HNMe₂), at about 10^4 s⁻¹. Its calculated uptake is within tenfold on the two by all 3 methods. It's over 1 s⁻¹ on both by all 3 methods."}}, "run_times": {"about": "Measured hours of all the calculations that this pair draws on, most of which other records share. A card is a GPU.", "programs": ["dft", "dft", "PET-MAD-S 1.6.0", "simple-dftd3 1.7"], "r²SCAN+rVV10": {"core_hours": 1252.79}, "rev-vdW-DF2": {"core_hours": 120.68}, "optB88-vdW": {"core_hours": 123.27}, "HSE06-D3(BJ)": {"core_hours": 2.98, "card_hours": 0.14}, "ωB97M-V": {"core_hours": 0.21, "card_hours": 0.17}, "searches, and other runs": {"core_hours": 521.07, "card_hours": 0.32}}}